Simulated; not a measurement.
{"series": "Al on the Si site of 4H-SiC in a stack of SiO₂ on the polar faces of 4H-SiC, by its depth at interface 1, the Si face, (0001), of 4H-SiC under SiO₂", "what_changes": "its depth, and with it the local bonds and strain, and the potential of any built-in field, which in a glass is an accident of this small cell", "about": "These values are gathered from the members' own records, and the series may have further members that aren't given here. A pair of members is compared in the methods that have both. The methods disagree on it if two put it in opposite orders, each by more than any stated margin, and it's otherwise too close to tell if one is within that margin. Signs are counted likewise. A percentage is null where the mean size is within the margin. Agreement between methods doesn't show that they're right.", "quantities": [{"quantity": "the level 0/−1, in eV over the valence edge of 4H-SiC", "methods_and_checks": ["Plane-wave PAW DFT, with waves that fade out about a cutoff of 510 eV and end at 561, the one k-point (¼, ¼, ¼) and 0.01 eV of Gaussian smearing. The meta-GGA r²SCAN and the screened hybrid HSE06 each relaxed all the atoms, at a fixed lattice. Each cell is a periodic stack of 200 to 350 atoms or so, and a charge's images are corrected for in a model of layered dielectrics. Each charge has the lowest form that a search found near that site with the charge kept at the defect. Where a level lies outside the stack's gap, one of its charges is only metastable, and may lie several eV over a form that gives its carrier to the bands. A layer's band edges are calculated apart, in the same functional on a k-mesh, and lined up by the potential at its inner atoms. They are the bulk material's, and lack a thin layer's confinement, though a monolayer's are those of the lone sheet. A crystal's have r²SCAN's shift from spin–orbit coupling, which nothing else has, and a glass's lie in the tails of its bands. Against 10 measured levels of dangling bonds at Si and SiC under SiO₂, HSE06 was 0.58 eV off on average (28% of the gap). That failed our check, as it did no better between like cases than predicting no change. On Si its +1/0 levels were on average 0.31 eV too low (28%), and its 0/−1 levels 0.13 eV too high (12%). On SiC those of a C adatom over a second-layer C, which may not be the measured centre, were 2.01 eV too high (62%). On the hollow site, which was tried afterwards, its +1/0 level was 0.43 eV too low (13%), and its 0/−1 level 0.92 eV too high (28%). Against 46 measured levels of main-group defects in bulk crystals, placed in the middle of such stacks' channels, HSE06 gave a value for 43, and was 0.13 eV off on average (7% of the gap). That missed our marks, but beat predicting no change between like cases. Against 24 measured levels of transition metals placed likewise, HSE06 was 0.18 eV off on average (13% of the gap). That passed our check. Against 9 measured levels in insulators, which are less surely assigned, HSE06 gave a value for 7, and was 0.54 eV off on average (8% of the insulator's calculated gap), mostly too low. That missed our marks, but beat predicting no change between like cases. Against 36 measured valence offsets at insulators, HSE06 was 0.73 eV off on average (36% of their size), mostly too low. That missed our marks, but beat predicting no change between like cases. HSE06's isotropic hyperfine couplings were a median of 22% from 9 measured ones. That missed our marks, but beat predicting no change between like cases."], "members": [{"member": "5.9 Å into the 4H-SiC from interface 1, the Si face, (0001), of 4H-SiC under SiO₂ (at Si119, which was bonded to four C)", "HSE06": 0.55, "HISS": 0.77, "TASK": 0.24, "r²SCAN": 0.28}, {"member": "3.2 Å into the 4H-SiC from interface 1, the Si face, (0001), of 4H-SiC under SiO₂ (at Si146, which was bonded to four C)", "note": "In HSE06's charge 0 the unpaired carrier is diffuse, with 38% of its spin near the defect and at most 14% on any atom, and the level 0/−1 lies near or past a band edge. So that may be a shallow state which this small cell confines, and whose depth it can't give. In a cell of twice the area, charge 0 didn't stay at the defect or gave no result, so it may be bound only by the small cell.", "HSE06": 0.17, "HISS": 0.21}, {"member": "0.6 Å into the 4H-SiC from interface 1, the Si face, (0001), of 4H-SiC under SiO₂ (at Si177, which was bonded to three C and one O)", "HSE06": 0.28, "HISS": 0.43, "TASK": 0.05, "r²SCAN": 0.12}], "agreement": {"margin": 0.05, "HISS against HSE06": {"on_each_member's_sign": {"agree": 3, "disagree": 0}, "on_each_pair's_order": {"agree": 3, "disagree": 0}, "mean_difference": 0.137, "mean_absolute_difference_as_percent_of_the_mean_size": 41.0, "mean_absolute_difference_in_changes_between_members_as_percent_of_their_mean_size": 47.4}, "TASK against HSE06": {"on_each_member's_sign": {"agree": 1, "disagree": 0, "too_close_to_tell": 1}, "on_each_pair's_order": {"agree": 1, "disagree": 0}, "mean_difference": -0.27, "mean_absolute_difference_as_percent_of_the_mean_size": 65.1, "mean_absolute_difference_in_changes_between_members_as_percent_of_their_mean_size": 29.6}, "r²SCAN against HSE06": {"on_each_member's_sign": {"agree": 2, "disagree": 0}, "on_each_pair's_order": {"agree": 1, "disagree": 0}, "mean_difference": -0.215, "mean_absolute_difference_as_percent_of_the_mean_size": 51.8, "mean_absolute_difference_in_changes_between_members_as_percent_of_their_mean_size": 40.7}}}, {"quantity": "the formation energy of charge 0, in eV, with atoms exchanged with their elements", "methods_and_checks": ["Plane-wave PAW DFT, with waves that fade out about a cutoff of 510 eV and end at 561, the one k-point (¼, ¼, ¼) and 0.01 eV of Gaussian smearing. The meta-GGA r²SCAN and the screened hybrid HSE06 each relaxed all the atoms, at a fixed lattice. Each cell is a periodic stack of 200 to 350 atoms or so, and a charge's images are corrected for in a model of layered dielectrics. Each charge has the lowest form that a search found near that site with the charge kept at the defect. Where a level lies outside the stack's gap, one of its charges is only metastable, and may lie several eV over a form that gives its carrier to the bands. A layer's band edges are calculated apart, in the same functional on a k-mesh, and lined up by the potential at its inner atoms. They are the bulk material's, and lack a thin layer's confinement, though a monolayer's are those of the lone sheet. A crystal's have r²SCAN's shift from spin–orbit coupling, which nothing else has, and a glass's lie in the tails of its bands. Against 10 measured levels of dangling bonds at Si and SiC under SiO₂, HSE06 was 0.58 eV off on average (28% of the gap). That failed our check, as it did no better between like cases than predicting no change. On Si its +1/0 levels were on average 0.31 eV too low (28%), and its 0/−1 levels 0.13 eV too high (12%). On SiC those of a C adatom over a second-layer C, which may not be the measured centre, were 2.01 eV too high (62%). On the hollow site, which was tried afterwards, its +1/0 level was 0.43 eV too low (13%), and its 0/−1 level 0.92 eV too high (28%). Against 46 measured levels of main-group defects in bulk crystals, placed in the middle of such stacks' channels, HSE06 gave a value for 43, and was 0.13 eV off on average (7% of the gap). That missed our marks, but beat predicting no change between like cases. Against 24 measured levels of transition metals placed likewise, HSE06 was 0.18 eV off on average (13% of the gap). That passed our check. Against 9 measured levels in insulators, which are less surely assigned, HSE06 gave a value for 7, and was 0.54 eV off on average (8% of the insulator's calculated gap), mostly too low. That missed our marks, but beat predicting no change between like cases. Against 36 measured valence offsets at insulators, HSE06 was 0.73 eV off on average (36% of their size), mostly too low. That missed our marks, but beat predicting no change between like cases. HSE06's isotropic hyperfine couplings were a median of 22% from 9 measured ones. That missed our marks, but beat predicting no change between like cases."], "members": [{"member": "5.9 Å into the 4H-SiC from interface 1, the Si face, (0001), of 4H-SiC under SiO₂ (at Si119, which was bonded to four C)", "HSE06": 1.99, "HISS": 2.07, "r²SCAN": 1.75}, {"member": "3.2 Å into the 4H-SiC from interface 1, the Si face, (0001), of 4H-SiC under SiO₂ (at Si146, which was bonded to four C)", "note": "In HSE06's charge 0 the unpaired carrier is diffuse, with 38% of its spin near the defect and at most 14% on any atom, and the level 0/−1 lies near or past a band edge. So that may be a shallow state which this small cell confines, and whose depth it can't give. In a cell of twice the area, charge 0 didn't stay at the defect or gave no result, so it may be bound only by the small cell.", "HSE06": 1.98, "HISS": 2.23}, {"member": "0.6 Å into the 4H-SiC from interface 1, the Si face, (0001), of 4H-SiC under SiO₂ (at Si177, which was bonded to three C and one O)", "HSE06": 1.77, "HISS": 1.9, "r²SCAN": 1.41}], "agreement": {"margin": 0.05, "all methods": {"on_each_member's_sign": {"agree": 3, "disagree": 0}, "on_each_pair's_order": {"agree": 2, "disagree": 0, "too_close_to_tell": 1}}, "HISS against HSE06": {"on_each_member's_sign": {"agree": 3, "disagree": 0}, "on_each_pair's_order": {"agree": 2, "disagree": 0, "too_close_to_tell": 1}, "mean_difference": 0.153, "mean_absolute_difference_as_percent_of_the_mean_size": 8.0, "mean_absolute_difference_in_changes_between_members_as_percent_of_their_mean_size": 77.3}, "r²SCAN against HSE06": {"on_each_member's_sign": {"agree": 2, "disagree": 0}, "on_each_pair's_order": {"agree": 1, "disagree": 0}, "mean_difference": -0.3, "mean_absolute_difference_as_percent_of_the_mean_size": 16.0, "mean_absolute_difference_in_changes_between_members_as_percent_of_their_mean_size": 54.5}}}, {"quantity": "the formation energy of charge −1, in eV, with atoms exchanged with their elements and the Fermi level at the valence edge of 4H-SiC", "methods_and_checks": ["Plane-wave PAW DFT, with waves that fade out about a cutoff of 510 eV and end at 561, the one k-point (¼, ¼, ¼) and 0.01 eV of Gaussian smearing. The meta-GGA r²SCAN and the screened hybrid HSE06 each relaxed all the atoms, at a fixed lattice. Each cell is a periodic stack of 200 to 350 atoms or so, and a charge's images are corrected for in a model of layered dielectrics. Each charge has the lowest form that a search found near that site with the charge kept at the defect. Where a level lies outside the stack's gap, one of its charges is only metastable, and may lie several eV over a form that gives its carrier to the bands. A layer's band edges are calculated apart, in the same functional on a k-mesh, and lined up by the potential at its inner atoms. They are the bulk material's, and lack a thin layer's confinement, though a monolayer's are those of the lone sheet. A crystal's have r²SCAN's shift from spin–orbit coupling, which nothing else has, and a glass's lie in the tails of its bands. Against 10 measured levels of dangling bonds at Si and SiC under SiO₂, HSE06 was 0.58 eV off on average (28% of the gap). That failed our check, as it did no better between like cases than predicting no change. On Si its +1/0 levels were on average 0.31 eV too low (28%), and its 0/−1 levels 0.13 eV too high (12%). On SiC those of a C adatom over a second-layer C, which may not be the measured centre, were 2.01 eV too high (62%). On the hollow site, which was tried afterwards, its +1/0 level was 0.43 eV too low (13%), and its 0/−1 level 0.92 eV too high (28%). Against 46 measured levels of main-group defects in bulk crystals, placed in the middle of such stacks' channels, HSE06 gave a value for 43, and was 0.13 eV off on average (7% of the gap). That missed our marks, but beat predicting no change between like cases. Against 24 measured levels of transition metals placed likewise, HSE06 was 0.18 eV off on average (13% of the gap). That passed our check. Against 9 measured levels in insulators, which are less surely assigned, HSE06 gave a value for 7, and was 0.54 eV off on average (8% of the insulator's calculated gap), mostly too low. That missed our marks, but beat predicting no change between like cases. Against 36 measured valence offsets at insulators, HSE06 was 0.73 eV off on average (36% of their size), mostly too low. That missed our marks, but beat predicting no change between like cases. HSE06's isotropic hyperfine couplings were a median of 22% from 9 measured ones. That missed our marks, but beat predicting no change between like cases."], "members": [{"member": "5.9 Å into the 4H-SiC from interface 1, the Si face, (0001), of 4H-SiC under SiO₂ (at Si119, which was bonded to four C)", "HSE06": 2.54, "HISS": 2.84, "r²SCAN": 2.04}, {"member": "3.2 Å into the 4H-SiC from interface 1, the Si face, (0001), of 4H-SiC under SiO₂ (at Si146, which was bonded to four C)", "note": "In HSE06's charge 0 the unpaired carrier is diffuse, with 38% of its spin near the defect and at most 14% on any atom, and the level 0/−1 lies near or past a band edge. So that may be a shallow state which this small cell confines, and whose depth it can't give. In a cell of twice the area, charge 0 didn't stay at the defect or gave no result, so it may be bound only by the small cell.", "HSE06": 2.15, "HISS": 2.43, "r²SCAN": 1.65}, {"member": "0.6 Å into the 4H-SiC from interface 1, the Si face, (0001), of 4H-SiC under SiO₂ (at Si177, which was bonded to three C and one O)", "HSE06": 2.05, "HISS": 2.33, "r²SCAN": 1.52}], "agreement": {"margin": 0.05, "all methods": {"on_each_member's_sign": {"agree": 3, "disagree": 0}, "on_each_pair's_order": {"agree": 3, "disagree": 0}}, "HISS against HSE06": {"on_each_member's_sign": {"agree": 3, "disagree": 0}, "on_each_pair's_order": {"agree": 3, "disagree": 0}, "mean_difference": 0.287, "mean_absolute_difference_as_percent_of_the_mean_size": 12.8, "mean_absolute_difference_in_changes_between_members_as_percent_of_their_mean_size": 4.1}, "r²SCAN against HSE06": {"on_each_member's_sign": {"agree": 3, "disagree": 0}, "on_each_pair's_order": {"agree": 3, "disagree": 0}, "mean_difference": -0.51, "mean_absolute_difference_as_percent_of_the_mean_size": 22.7, "mean_absolute_difference_in_changes_between_members_as_percent_of_their_mean_size": 6.1}}}]}